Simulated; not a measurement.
{"formula": "CsCO2N4", "space_group": "P-1", "property": "band gap", "method": {"name": "HSE06, without phonons or spin–orbit coupling, but for the values that name the coupling", "program": "dft", "known_error": "In our tests on 150 semiconductors to which it gave 1 to 4 eV, HSE06 missed the measured gap by 0.3 eV on average, and was up to about 1 eV too narrow in ionic ones."}, "notes": ["Coordinates of k are in the reciprocal axes of the conventional cell."], "structure": {"cell": {"a": 5.437, "b": 7.432, "c": 7.423, "alpha": 61.8, "beta": 87.92, "gamma": 69.71}, "sites": [["Cs", "2i", 0.2077, 0.0944, 0.1972], ["C", "2i", 0.2005, 0.4675, 0.6179], ["O", "2i", 0.2739, 0.5335, 0.136], ["O", "2i", 0.3735, 0.7484, 0.669], ["N", "2i", 0.0487, 0.677, 0.4768], ["N", "2i", 0.1511, 0.2915, 0.641], ["N", "2i", 0.4235, 0.4001, 0.7489], ["N", "2i", 0.4963, 0.4545, 0.2428]], "relaxed_in": "r²SCAN", "starting_structure": "a measured one from the Crystallography Open Database"}, "values": {"band_gap_eV": 2.67, "gap_type": "indirect, but nearly direct", "valence_top_at": "zone-boundary point k = (0, 0.5, 0)", "conduction_bottom_at": "zone-boundary point k = (0.5, 0.5, 0)", "least_direct_gap_eV": 2.69, "least_direct_gap_at": "zone-boundary point k = (0, 0.5, 0)", "band_gap_with_spin_orbit_eV": 2.67}, "ground_state": {"method": "r²SCAN", "program": "dft", "energy_above_hull_meV_per_atom": 674, "band_gap_eV": 1.66, "magnetic_order": "none"}, "notes_on_the_results": {"notes": ["Spin–orbit coupling doesn't change the gap in r²SCAN on this structure, and so is taken not to change HSE06's."]}, "run_times": {"this_property": ["HSE06 single point with band energies (16 atoms, 45 k-points, bands at 8 k-points): 43 s on 16 vCPUs (Intel Xeon).", "r²SCAN+SOC single point with band energies (16 atoms, 45 k-points, with a search for the band edges over many further k-points): 13 s on 16 vCPUs (Intel Xeon).", "Together these used 15 vCPU-minutes.", "Of these, the runs added for a study of the band edges with spin–orbit coupling (methods run: r²SCAN+SOC) used 3.5 vCPU-minutes.", "A calculation may also rest on runs that weren't added for it."]}}